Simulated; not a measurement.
{"formula": "Mg2Zn2Al3", "space_group": "C2/m", "property": "electric field gradients and quadrupole couplings", "method": {"name": "r²SCAN", "program": "dft", "known_error": "In our tests on 74 crystals, 83 quadrupole couplings of various elements lay typically 10% from the measured ones, and within 25% four times in five, though small ones can be far off."}, "notes": ["The gradients are for atoms at rest. Vzz is the tensor's principal value of largest size. A coupling is the size of eQVzz/h, for the isotope's tabulated quadrupole moment Q (Stone, IAEA, INDC(NDS)-0833, 2021). A site's number counts its element's sites in the structure's order."], "caution": "Some of these results are doubtful; see the notes after them.", "values": {"sites": {"Mg": {"Vzz_1e21_V_per_m2": -0.81, "asymmetry": 0.3, "isotope": "25Mg", "quadrupole_coupling_size_MHz": 3.89, "highest_NQR_line_MHz": 1.15}, "Zn": {"Vzz_1e21_V_per_m2": -1.06, "asymmetry": 0.23, "isotope": "67Zn", "quadrupole_coupling_size_MHz": 3.11, "highest_NQR_line_MHz": 0.924}, "Al1": {"Vzz_1e21_V_per_m2": -1.98, "asymmetry": 0.03, "Vzz_axis": "towards a neighbouring Zn", "isotope": "27Al", "quadrupole_coupling_size_MHz": 7.03, "highest_NQR_line_MHz": 2.11}, "Al2": {"Vzz_1e21_V_per_m2": -1.37, "asymmetry": 0.81, "Vzz_axis": "along b", "isotope": "27Al", "quadrupole_coupling_size_MHz": 4.86, "highest_NQR_line_MHz": 1.33}}}, "structure": {"cell": {"a": 9.386, "b": 4.01, "c": 6.646, "beta": 97.97}, "sites": [["Mg", "4i", 0.376, 0, 0.654], ["Zn", "4i", 0.0885, 0, 0.6524], ["Al", "2a", 0, 0, 0], ["Al", "4i", 0.3106, 0, 0.1258]], "relaxed_in": "r²SCAN", "starting_structure": "a calculated one from the Alexandria database"}, "ground_state": {"method": "r²SCAN", "program": "dft", "energy_above_hull_meV_per_atom": 65, "magnetic_order": "none"}, "notes_on_the_results": {"notes": ["By Löwdin's projections, Al1's p orbital along the axis of Vzz holds 1.12 electrons, and the two across it 0.80 each on average; Al2's p orbital along the axis of Vzz holds 0.90 electrons, and the two across it 0.90 each on average. These counts move charge from anions to cations, so they compare only between sites with like neighbours, and to about 0.03 electron. In our tests such counts followed large changes of a gradient, but not always those of about 10%.", "At Mg and Zn, a coarser mesh of k-points may change the gradient by up to a quarter, or by 0.04 × 10²¹ V/m² where it is small.", "Where the asymmetry is near 1, Vzz's sign and axis say little."]}, "run_times": {"this_property": ["r²SCAN single point with electric field gradients, 2 runs (7 atoms): 12 s (1,600 k-points) and 24 s (3,200 k-points) on 16 vCPUs (AMD EPYC).", "r²SCAN single point (7 atoms, 784 k-points): 9 s on 16 vCPUs (AMD EPYC).", "Together these used 12 vCPU-minutes."]}}